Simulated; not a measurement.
{"formula": "CsMgH3", "space_group": "R-3m", "property": "point defect", "of": {"defect": "Mg vacancy", "site": ["Mg", "6c", 0, 0, 0.3791]}, "method": {"name": "HSE06 supercell at one k-point, with the atoms held where r²SCAN left them after a search in PBEsol, and corrected for its size", "program": "VASP 6.6.1, with our DFT code for the band gap and the permittivities, and pydefect 0.10.1 for the correction"}, "notes": ["VASP then ran HSE06 on six of the defect's structures and on the perfect cell, with the atoms held. Those are the states that were stable in r²SCAN or might become so, and the hybrid hasn't tested any other charge. The valence-band top is the perfect cell's highest level, moved by r²SCAN's step from its k-point to the true top, and the gap of 3.7 eV is HSE06's by our DFT code.", "At a charge of 0 or above, the vacancy's holes can bond the anions around it in many ways. So further starting structures brought those anions together, or moved one towards the empty site. The most promising new structures, if any, were also relaxed in r²SCAN, and count where it finds them clearly lower. A still lower one isn't ruled out.", "Only the nearest neighbours are listed, so longer bonds may be left out.", "The remaining notes are on the crystal's structure and ground state.", "The measured crystal that matches it was made under high pressure, and may be only metastable at normal pressure.", "The gap in r²SCAN is typically 20 to 30% too narrow, by our tests."], "caution": "Some of these results are doubtful; see the notes after them.", "structure": {"cell": {"a": 6.232, "c": 22.249}, "sites": [["Cs", "3a", 0, 0, 0], ["Cs", "6c", 0, 0, 0.2132], ["Mg", "3b", 0, 0, 0.5], ["Mg", "6c", 0, 0, 0.3791], ["H", "9e", 0.5, 0, 0], ["H", "18h", 0.1362, 0.8638, 0.5591]], "relaxed_in": "r²SCAN", "starting_structure": "a measured one, of the deuterated compound, from the Crystallography Open Database"}, "values": {"host_band_gap_eV": 3.67, "stable_charges": [2, 0, -2], "transition_levels": [{"charges": "+2/0", "above_valence_band_eV": 1.76, "below_conduction_band_eV": 1.92}, {"charges": "0/-2", "above_valence_band_eV": 2.78, "below_conduction_band_eV": 0.9}]}, "ground_state": {"method": "r²SCAN", "program": "our DFT code", "energy_above_hull_meV_per_atom": 0, "magnetic_order": "none"}, "notes_on_the_results": {"notes": ["Charges from +2 to −2 were calculated, in a supercell of 60 atoms whose images lie 10.3 Å apart. There, at one mean-value k-point, away from Γ, VASP relaxed 25 defect structures with PBEsol, and then, with r²SCAN, the best at each charge that the defect held. A relaxation stops, often at its first step in the second functional, once it is predicted to gain under 4 meV more in the first or 8 meV in the second, and that gain is counted. One that runs out of steps may have up to 50 meV left. The size correction (after Kumagai and Oba) uses a static permittivity of 7.9. Of two sites it is on the one that is lowest at a charge of −2, by 0.29 eV in PBEsol. Its other charges were started only there, and on another site its levels may differ.", "As the Fermi level rises through the gap, the defect's charge goes from +2 to 0, then −2. (+2/0) lies 1.76 eV above the valence-band top and 1.92 eV below the conduction-band bottom. It takes more than one electron at once (negative U), and there the charge +1 lies 0.89 eV higher. (0/−2) lies 2.78 eV above the valence-band top and 0.90 eV below the conduction-band bottom. It takes more than one electron at once (negative U), and there the charge −1 lies 0.80 eV higher.", "Counting from the valence-band top, the study from r²SCAN's energies, in the same gap, has (+2/0) at 1.73 eV; (0/−2) at 2.74 eV.", "At a charge of −2, its 6 nearest H (at first 2.01 to 2.07 Å away) move about 0.35 Å outwards. At a charge of 0, one H atom nearby moves 2.5 Å, into the empty site, and then has 1 H at 0.75 Å. At a charge of +2, one H atom nearby moves 3.4 Å, into the empty site, and then has 1 H at 0.77 Å, while 2 other H atoms move 1.9 to 2.3 Å, and 4 atoms have between them formed 2 H–H bonds of 0.78 Å.", "At a charge of +2, HSE06 leaves a force of 0.7 eV/Å, net of any in the perfect cell, on an atom, so that state might gain up to some tenths of an eV by relaxing.", "HSE06 often makes so wide a gap too narrow, by a few tenths of an eV or, in the widest, by over 2 eV, so levels may lie further from one edge or both than is given, and one just inside the true gap may be missed.", "Another form of this crystal is 3 meV per atom lower, so this one may be unstable to a distortion that this supercell can't hold."], "on_the_method": {"known_error": "This sort of defect wasn't checked systematically, but donors' levels deeper than 0.1 eV were 0.3 eV from measured ones on average, and anion vacancies' 0.5 eV."}}, "run_times": {"this_property": ["Our DFT code, r²SCAN single point (15 atoms, 49 k-points): 6 s on 4 vCPUs (Intel Xeon).", "Our DFT code, HSE06 single point with band energies (15 atoms, 25 k-points, bands at 2 k-points): 21 s on 16 vCPUs (AMD EPYC).", "Our DFT code, r²SCAN single point with band energies (15 atoms, 108 k-points, bands at 4 k-points): 10 s on 4 vCPUs (Intel Xeon).", "Our DFT code, r²SCAN DFPT Γ-point phonons, permittivity and Born charges with their ground state (15 atoms, 49 k-points, further k-points of its own for the field's response): 17 s on 16 vCPUs (AMD EPYC).", "pydefect, finite-size charge corrections, 43 runs: 2 to 7 s each on 4 vCPUs, summing to 2.0 min.", "Its runs, timed or not, include those on the perfect crystal, and the semilocal search for the defect's structures."]}}